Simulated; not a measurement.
{"formula": "Ca4AsNSe", "space_group": "I4mm", "property": "electronic permittivity and Born charges", "method": {"name": "HSE06 perturbation theory, with the ions held, on the structure from r²SCAN", "program": "dft", "known_error": "In our tests of HSE06 on 19 crystals without moments, the electronic permittivity was typically 2% from the measured one, and at worst 35% too low."}, "notes": ["The indices and the reflectance, at normal incidence, hold well below the gap and above the vibrations, and the polarisability is by Clausius and Mossotti's relation. A single permittivity is a mean over directions, and the single index and the reflectance follow from the mean electronic permittivity. The principal indices are listed lowest first, and the birefringence is their spread.", "Tensors have x along a and y in the plane of a and b, and a Born tensor is that of the atom at its site's listed position, with a row for each direction of the field. An element's sites are numbered in the structure's order.", "The structure's stability wasn't tested in HSE06.", "The remaining notes are on the crystal's structure and ground state.", "The gap in r²SCAN is typically 20 to 30% too narrow, by our tests."], "caution": "Some of these results are doubtful; see the notes after them.", "values": {"electronic_permittivity": 6.19, "refractive_index": 2.49, "principal_refractive_indices": [2.43, 2.516, 2.516], "birefringence": 0.086, "reflectance_below_the_gap": 0.182, "electronic_polarisability_Å3_per_formula_unit": 24.6, "electronic_permittivity_tensor": [[6.33, 0, 0], [0, 6.33, 0], [0, 0, 5.9]], "born_charges_e": [{"site": "Ca1", "mean": 2.34, "tensor": [[2.41, 0, 0], [0, 2.41, 0], [0, 0, 2.21]]}, {"site": "Ca2", "mean": 2.47, "tensor": [[2.26, 0, 0], [0, 2.26, 0], [0, 0, 2.88]]}, {"site": "Ca3", "mean": 2.21, "tensor": [[2.47, 0, 0], [0, 2.3, 0], [0, 0, 1.85]]}, {"site": "As", "mean": -2.91, "tensor": [[-3.05, 0, 0], [0, -3.05, 0], [0, 0, -2.63]]}, {"site": "N", "mean": -3.78, "tensor": [[-3.91, 0, 0], [0, -3.91, 0], [0, 0, -3.53]]}, {"site": "Se", "mean": -2.54, "tensor": [[-2.49, 0, 0], [0, -2.49, 0], [0, 0, -2.64]]}]}, "structure": {"cell": {"a": 4.637, "c": 15.121}, "sites": [["Ca", "2a", 0, 0, 0], ["Ca", "2a", 0, 0, 0.3279], ["Ca", "4b", 0, 0.5, 0.1597], ["As", "2a", 0, 0, 0.5237], ["N", "2a", 0, 0, 0.1725], ["Se", "2a", 0, 0, 0.8047]], "relaxed_in": "r²SCAN", "starting_structure": "a calculated one from the Alexandria database"}, "ground_state": {"method": "r²SCAN", "program": "dft", "energy_above_hull_meV_per_atom": 34, "magnetic_order": "none"}, "notes_on_the_results": {"notes": ["Those differ slightly, which adds to the error of any difference between the runs, and can by itself fail a check.", "The field's k-mesh was a little too coarse. So HSE06's response is corrected by two thirds of the change that r²SCAN shows from that mesh to a converged one, since HSE06's electronic permittivity changed by about that share in our tests. Uncorrected, the mean electronic permittivity is 6.01.", "Where the gap without exact exchange is narrow or closed, as it is here, HSE06's electronic permittivity can be far off."]}, "run_times": {"this_property": ["HSE06 single point (7 atoms, 32 k-points): 11 s on 16 vCPUs (Intel Xeon).", "HSE06 DFPT permittivity and Born charges with their ground state (7 atoms, 32 k-points): 3.8 min on 16 vCPUs (Intel Xeon).", "r²SCAN DFPT permittivity and Born charges with their ground state (7 atoms, 32 k-points): 59 s on 4 vCPUs (Intel Xeon).", "r²SCAN DFPT permittivity and Born charges with their ground state (7 atoms, 100 k-points, further k-points of its own for the field's response): 41 s on 4 vCPUs (AMD EPYC).", "Together these used 71 vCPU-minutes."]}}